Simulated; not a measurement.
{"formula": "Pt3AgB", "space_group": "R-3m", "property": "optical response and colour of a metal", "method": {"name": "r²SCAN", "program": "dft", "known_error": "In our tests on 21 metals, its reflectance near 633 nm missed the measured one by 4 percentage points in the median, but by 19 to 28 in copper, TiN and AuAl₂, and in an earlier test by 38 in VN."}, "notes": ["The spectrum is that of independent particles, without local fields or spin–orbit coupling. The free electrons' damping isn't calculated, but taken as 0.1 eV. The transitions between bands are smeared by 0.1 eV, and their lifetimes, which would smooth peaks and dips, are left out.", "A reflectance is a flat surface's at normal incidence, and the colour is that of its mirror reflection in daylight. They and ε are means over polarisations. The film is free-standing and has that mean ε, and the sunlight is AM1.5G. The sphere is far smaller than the wavelength, and a value for a range is a mean over photon energy.", "r²SCAN puts the filled d bands of Ag too high, so any transitions from them begin too low, in a true metal by some tenths of an eV.", "The lowest plasmon is taken as the first energy at which ε₁ rises through zero with an ε₂ under 2, or under 5 if that zero is sharp. The strongest peak of energy loss can lie far higher. Over 8 eV ε₁ often grazes zero, so the plasmon can be many eV wide, and another zero could have counted. Its energy hasn't been tested against measurement."], "caution": "The crystal's structure or ground state is in some doubt; see the notes after the results.", "values": {"unscreened_plasma_energy_of_free_electrons_eV": 5.23, "least_unscreened_plasma_energy_over_polarisations_eV": 5.17, "polarisation_of_plasmon_and_onset": "none, as they are those of the mean ε", "lowest_plasmon_eV": 21.91, "interband_onset_eV": null, "reflectance_percent": {"450 nm": 48, "550 nm": 51, "633 nm": 60, "650 nm": 62}, "permittivity_at_633_nm": {"ε1": -7.0, "ε2": 15}, "interband_ε2": {"0.5 eV": 46, "0.75 eV": 44, "1 eV": 44, "1.25 eV": 36, "1.5 eV": 26, "2 eV": 14, "3 eV": 11, "5 eV": 6.2}, "plasmonic_quality_−ε1/ε2_at_633_nm": 0.48, "colour_CIELAB": {"L*": 78, "a*": 4, "b*": 5, "C*": 6}, "sunlight_absorbed_by_an_opaque_piece_percent": 37, "daylight_through_a_10_nm_film_percent": 31, "width_of_hyperbolic_range_eV": 0.0, "absorption_of_a_small_sphere_in_water_um2_per_um3": {"400 to 700 nm": 20, "700 to 1350 nm": 4.4}, "mean_interband_ε2_from_800_to_2500_nm": 39}, "structure": {"cell": {"a": 5.66, "c": 15.687}, "sites": [["Pt", "18h", 0.165, 0.835, 0.4231], ["Ag", "6c", 0, 0, 0.0896], ["B", "6c", 0, 0, 0.3319]], "relaxed_in": "r²SCAN", "starting_structure": "a calculated one from the Alexandria database"}, "ground_state": {"method": "r²SCAN", "program": "dft", "energy_above_hull_meV_per_atom": 18, "magnetic_order": "none"}, "notes_on_the_results": {"notes": ["The free electrons' plasma energy is 5.23 eV (5.3 across c and 5.2 along c). The mean ε₁ first rises through zero at 4.00 eV, but with an ε₂ of 8.2 that is too damped to count as a plasmon. The lowest zero that is sharp, or has little loss, is the plasmon at 21.91 eV.", "The mean ε₂ of the transitions between bands is already over 1 at 0.3 eV, the lowest energy that is looked at, so no onset is given. A clear window, in which it stays under 1 just above the plasmon, is looked for only where the plasmon lies under 5 eV.", "At 633 nm, depending on the polarisation, it reflects 62% across c and 57% along c, a contrast of 5 points.", "The absorption of a small sphere of it in water has no strong, clear peak between 0.5 and 5 eV, but rises to 58 μm² per μm³ by 5 eV. The sphere's plasmon needs ε₁ near −3.5 and a small ε₂.", "From 4.49 eV to 4.97 eV, ε₁ is negative for one polarisation and positive for another, and that is the widest of several such stretches. But to count as hyperbolic it has to be larger in size than ε₂ in both, and no such range is 0.05 eV wide. Within that stretch it comes nearest at 4.77 eV, where ε is 0.71 + 6.4i across c and −0.68 + 6.4i along c.", "The remaining notes are on the crystal's structure and ground state.", "The crystal lies 18 meV per atom above another structure of this formula, one from OQMD in space group C2/m."]}, "run_times": {"this_property": ["r²SCAN single point with independent-particle optics (10 atoms, 432 k-points, 152 bands, k·p interpolation between the k-points): 3.4 min on 4 vCPUs (Intel Xeon)."]}}